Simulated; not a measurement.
{"formula": "CsNaHgCl4", "space_group": "P2_1/m", "property": "relaxed structure and formation energy", "method": {"name": "r²SCAN+rVV10", "program": "dft"}, "notes": ["A learned potential took the relaxation's first steps, and DFT finished it. No distortion of lower symmetry was looked for, except any that an order of spins or orbitals brings, so the crystal may be unstable against one.", "The values with spin–orbit coupling rest on a further run, with no atom moved. All the others leave it out.", "The hull is built from a list of measured and predicted phases of these elements, in the same method. Most of those were relaxed by a learned potential and then loosely by DFT, which in a few left the potential's cell as it was.", "A label such as Cl1 counts that element's sites, in the structure's order.", "The formation energy is relative to bcc Cs, bcc Na, solid Hg and Cl₂ molecules.", "Our list of phases has no other structure of this formula, so none was compared.", "The gap of a halide in r²SCAN+rVV10 is typically 25 to 35% too narrow, by our tests."], "values": {"formation_energy_eV_per_atom": -1.622, "energy_above_hull_meV_per_atom": 64, "cohesive_energy_eV_per_atom": 2.75, "band_gap_eV": 3.28, "gap_is_direct": false, "least_direct_gap_eV": 3.31, "density_g_per_cm3": 3.89, "volume_Å3_per_atom": 30.41, "magnetic_order": "none", "formation_energy_with_spin_orbit_eV_per_atom": -1.622, "band_gap_with_spin_orbit_eV": 3.27, "least_direct_gap_with_spin_orbit_eV": 3.29, "dimensions_of_bonding": 3, "is_polar": false, "nearest_neighbours_Å": {"Hg–Cl": 2.42, "Na–Cl": 2.73, "Cs–Cl": 3.43}, "neighbours": {"Cs": "9 Cl at 3.43 to 3.67 Å", "Na": "5 Cl (3 at 2.73 and 2 at 2.79 Å) [distorted NaCl₅ square pyramid]", "Hg": "4 Cl (1 at 2.42, 1 at 2.45 and 2 at 2.61 Å) [HgCl₄, with angles of 86, 101, 112 and 133°]", "Cl1": "1 Hg at 2.42 Å, 1 Na at 2.73 Å and 1 Cs at 3.45 Å", "Cl2": "1 Hg at 2.45 Å and 4 Cs (1 at 3.43, 1 at 3.56 and 2 at 3.67 Å)", "Cl3": "1 Hg at 2.61 Å, 2 Na at 2.73 and 2.79 Å and 2 Cs at 3.58 and 3.62 Å"}, "shortest_distances_of_other_pairs_Å": {"Na–Hg": 3.39}, "lowest_mixture_of_other_formulas": [{"formula": "CsHgCl3", "space_group": "P3_2", "share_of_atoms": 0.714, "formation_energy_eV_per_atom": -1.502, "structure_is_from": "the Materials Project"}, {"formula": "NaCl", "space_group": "Fm-3m", "share_of_atoms": 0.286, "formation_energy_eV_per_atom": -2.147, "structure_is_from": "the Materials Project"}], "energy_above_that_mixture_meV_per_atom": 64}, "structure": {"cell": {"a": 6.581, "b": 7.22, "c": 9.283, "beta": 105.16}, "sites": [["Cs", "2e", 0.2262, 0.25, 0.0526], ["Na", "2e", 0.1363, 0.25, 0.5081], ["Hg", "2e", 0.7337, 0.25, 0.6737], ["Cl", "2e", 0.5041, 0.25, 0.4234], ["Cl", "2e", 0.6673, 0.25, 0.9213], ["Cl", "4f", 0.0332, 0.003, 0.7089]], "relaxed_in": "r²SCAN+rVV10", "before_relaxation": {"source": "a calculated one from the Alexandria database", "space_group": "P2_1/m", "cell": {"a": 7.042, "b": 7.503, "c": 9.388, "beta": 103.79}, "sites": [["Cs", "2e", 0.228, 0.25, 0.0464], ["Na", "2e", 0.1301, 0.25, 0.5085], ["Hg", "2e", 0.7255, 0.25, 0.6761], ["Cl", "2e", 0.4901, 0.25, 0.438], ["Cl", "2e", 0.671, 0.25, 0.9285], ["Cl", "4f", 0.0076, 0.0092, 0.7047]]}}, "notes_on_the_results": {"notes": ["Through its 5 Cl, Na shares edges with 2 Na and 1 Hg, and corners with 3 Hg. Through its 4 Cl, Hg shares an edge with 1 Na, and corners with 3 Na. That count leaves out Cs.", "No moments survive from a start with parallel spins.", "The band gap is indirect, from the zone-boundary point k = (0, 0, 0.5) to Γ. The least direct gap lies at Γ. Here k is in the reciprocal axes of the conventional cell."], "on_the_method": {"known_error": "On compounds with a large volume per atom in our tests, it missed measured formation enthalpies by 0.06 eV per atom and volumes by 1.7% on average. Its competing phases and elements may have used any of our builds. Put on one zero, their energies agreed within 0.13 meV per atom in nine of ten, but about one magnetic run in fifty ended in another state."}}, "run_times": {"relaxation_and_ground_state": ["The learned potential PET-MAD, first guess at the structure, which DFT may not use (14 atoms): 15 s on 4 vCPUs (AMD EPYC).", "r²SCAN+rVV10 single point, 2 runs (14 atoms): 15 s (18 k-points) and 21 s (24 k-points, spin-polarised) on 4 vCPUs (Intel Xeon).", "r²SCAN+rVV10 single point (14 atoms, 90 k-points): 13 s on 16 vCPUs (Intel Xeon).", "r²SCAN+rVV10 relaxation (14 atoms, 24 k-points, 7 steps): 15 s on 16 vCPUs (Intel Xeon).", "r²SCAN+rVV10 single point with band energies, 2 runs (14 atoms, 24 k-points): 6 s (bands at 25 k-points) and 14 s (bands at 71 k-points) on 16 vCPUs (Intel Xeon).", "r²SCAN+rVV10+SOC single point with band energies (14 atoms, 18 k-points, bands at 12 k-points): 19 s on 16 vCPUs (Intel Xeon).", "Together these used 21 vCPU-minutes."]}}